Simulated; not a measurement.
{"subject": "A step of wet etching: the Ge–O bond of Ge(OH)₃–OH, attacked in water by H₃PO₄, with 3 further water molecules", "context": "The molecule can be a dissolved product of etching. The etchant is met in hot phosphoric acid. Clusters and etchants are crossed systematically, so this needn't be a workable etch, and one step's rate isn't a film's etch rate.", "cluster_smiles": "[OH][Ge:1]([OH])([OH])[OH:2]", "etchant_smiles": "[OH:3]P(O)(O)=O", "numbered_atoms": "1 is the centre, 2 leaves it, and 3 or an atom like it attacks. Protons on N, O, S and halogens are free to move, so the names are of the starting forms.", "total_charge": 0, "method": {"search": "A learned potential (OrbMol-v2), with a correction for the solvent that we fitted to DFT, searched at random for the complexes, intermediates and saddles, with protons passing directly or by way of the other molecules. It kept only paths on which the named etchant breaks the named bond, though a water may bind the centre too, and which leave the cluster's other bonds whole. So an attack by another of the molecules, on another bond or on a capping group may be faster. Most of that search ran on a quicker network that we taught to copy the potential, which then refined the lowest. All structures are closed shells, so no path by way of radicals, or of the solid's own electrons and holes, was searched.", "structures_and_vibrations": "B3LYP-D4 in PySCF, in a C-PCM continuum of water with SMD's radii (but at least 2 Å for metals), then converged the lowest candidates, followed each saddle downhill to both its ends by relaxations in short steps, and gave the vibrations, by differences of its forces. Its basis is def2-SVP on H to F, and def2-TZVP on heavier atoms without the main groups' f functions, with diffuse functions on N, chalcogens and halogens. Every structure, vibration and energy here is from DFT or beyond. ", "energies": "Final energies are single points by PySCF, in the def2-TZVPD basis with density fitting, in SMD's continuum of water at 25 °C, with SMD18's radii for Br and I and at least 2 Å for each metal. Elements past Kr have def2's scalar-relativistic core potentials, and there is no other relativity, no spin–orbit coupling and no counterpoise correction. The second continuum is C-PCM, with 1.2 times the van der Waals radii (1.32 Å for H, and at least 2.4 Å for metals) and no surface tensions. The values in a vacuum are on the same structures. There most ions with two or more negative charges don't bind their last electrons, which only the basis holds in. CCSD(T) is a composite estimate of its basis limit in a vacuum, with ωB97M-V's solvation energy added: Hartree–Fock in quadruple zeta, MP2's correlation extrapolated from triple and quadruple zeta (both by PySCF), and Psi4's DLPNO-CCSD(T) less its local MP2 in triple zeta, with its normal cut-offs, but for a tight one on pairs and looser ones on triples. The bases are jun-cc-pV(n+d)Z for H, B to F and Al to Cl, cc-pwCVnZ for the d block, and aug-cc-pwCVnZ less its highest diffuse shell for the heavier p block, with core potentials from Cu on. The d block's outer cores and the heavier p block's d shells are correlated, and other cores are frozen. On 14 small reactions of ours, the local approximation was 0.014 eV (0.6% of their mean size) from canonical CCSD(T) on average, and at most 0.04 eV (3%), and bound every complex a little too weakly.", "charges_and_bond_orders": "Charges, Wiberg's bond orders (both in intrinsic atomic orbitals) and frontier levels are ωB97M-V's in SMD. Atoms are numbered by their lines in that point's own structure, and angles are in degrees.", "free_energies": "A free energy adds to each method's energy the zero-point and thermal terms of a rigid rotor and harmonic oscillator, with Grimme's free-rotor entropy for soft modes, at 1 mol/L. Each state is the lowest arrangement that was found for it, with no symmetry number or entropy of conformers, so values are for one bond. Changes of conformer and of hydrogen bonds, the moves of protons away from an intermediate's centre or within the reactants' and products' complexes, and a metal's uptake of water are all taken to be fast.", "barriers_and_rates": "The barrier is the largest rise in free energy along the path, from the separate reactants, their complex, or any intermediate that is reached before that rise's top. B3LYP-D4, with estimated thermal terms, judges which minima off the path are so reached. But where such a minimum seemed deep enough to raise the barrier, and its way in lay within about 30 kJ/mol of that top, ωB97M-V at 25 °C settles it for all methods. Every method's barrier is along the path that is lowest by ωB97M-V, which needn't be its own lowest. Rates are Eyring's, with no tunnelling or recrossing. The continuum is that of pure water at 25 °C at every temperature, which is a rough stand-in for a hot or concentrated bath, and its own entropy is counted in the energy. Bringing molecules together costs a gas's entropy here, so a barrier from the separate reactants probably grows too fast with temperature, by roughly 15 kJ/mol in 100 K, and these rates give no reliable activation energy."}, "known_errors": "These calculations missed their check against measurements, in every method. On 31 measured rates of molecules in water, ωB97M-V's barriers are 13 kJ/mol (17%) off on average, which is over a hundredfold in rate. It orders 49 of 53 clearly different pairs of molecules' rates rightly, but its differences are about as far off as the measured ones are large. Against 19 etch rates of Si, Ge and their compounds, each taken as one site's barrier, it's 27 kJ/mol (30%) off, and orders only 16 of 21 clear pairs rightly, so it doesn't predict selectivities. Its 22 activation energies are 30 kJ/mol (51%) too low on average. No molecule tested an oxidation, fluoride's attack on Si, or any bond of Si or Ge but Si–O, and nothing tested HfO₂, ZrO₂, a low-k film or any III–V compound but AlN. In our own tests, three new searches in place of the one, with an earlier and less thorough way of following them up, moved 102 barriers by 4 kJ/mol (6%) on average, 13 of them by over 10, and by at most 26. Converging and vibrating the structures again in a triple-zeta basis on every atom moved 21 smaller cases' barriers by 1.2 kJ/mol (1.4%) on average, and by at most 4. The forces leave out the grid's response. Adding it, on a finer grid, moved 34 structures' free energies by 0.3 kJ/mol on average (0.4% of a typical barrier), and by at most 3.", "separate_reactants": {"about": "The zero of every level is the cluster alone at 1 mol/L, and the etchant together with its waters at 1 mol/L, each in the continuum.", "cluster": {"centre": "Ge2", "centre's_charge": 1.8, "centre's_neighbours": [{"atoms": "Ge2–O5", "group": "OH, which leaves", "length_ang": 1.774, "bond_order": 0.78, "charge": -0.87, "hydrogen_bonds_accepted": 0}, {"atoms": "Ge2–O1", "group": "OH", "length_ang": 1.774, "bond_order": 0.78, "charge": -0.87, "hydrogen_bonds_accepted": 0, "angle_from_the_leaving_atom": 101}, {"atoms": "Ge2–O3", "group": "OH", "length_ang": 1.774, "bond_order": 0.78, "charge": -0.87, "hydrogen_bonds_accepted": 0, "angle_from_the_leaving_atom": 114}, {"atoms": "Ge2–O4", "group": "OH", "length_ang": 1.774, "bond_order": 0.78, "charge": -0.87, "hydrogen_bonds_accepted": 0, "angle_from_the_leaving_atom": 114}], "highest_filled_eV": -11.52, "lowest_empty_eV": 0.446}, "etchant_with_its_waters": {"molecules": "H₃PO₄ + 3 H₂O", "highest_filled_eV": -11.023, "imaginary_modes_counted_as_real_per_cm": ["14i"]}}, "mechanism": "associative: the centre takes a new group, and the bond breaks afterwards", "lowest_path_found": [{"point": "the reactants' complex", "molecules": "GeH₄O₄ + H₃PO₄ + 3 H₂O", "free_energy_at_25_C_kJ_per_mol": {"ωB97M-V": 15.3, "PBE0-D3(BJ)": 7.2, "r²SCAN-D4": 5.0, "LC-ωPBE-D3(BJ)": 16.7, "ωB97M-V in C-PCM": 6.4}, "energy_without_thermal_terms_by_ωB97M-V_kJ_per_mol": -54.1, "centre": "Ge2", "centre's_charge": 1.78, "centre's_neighbours": [{"atoms": "Ge2–O5", "group": "OH, which leaves", "length_ang": 1.765, "bond_order": 0.8, "charge": -0.89, "hydrogen_bonds_accepted": 0}, {"atoms": "Ge2–O1", "group": "OH", "length_ang": 1.792, "bond_order": 0.71, "charge": -0.84, "hydrogen_bonds_accepted": 1, "angle_from_the_leaving_atom": 112}, {"atoms": "Ge2–O3", "group": "OH", "length_ang": 1.77, "bond_order": 0.79, "charge": -0.89, "hydrogen_bonds_accepted": 0, "angle_from_the_leaving_atom": 115}, {"atoms": "Ge2–O4", "group": "OH", "length_ang": 1.771, "bond_order": 0.79, "charge": -0.87, "hydrogen_bonds_accepted": 0, "angle_from_the_leaving_atom": 103}]}, {"point": "saddle 1", "what": "Between the two ends of its descents, Ge2–O10 forms and H18 moves from O6 to O1.", "unstable_mode_per_cm": "749i", "that_mode_mostly_changes": ["O1–H18", "O6–H18"], "free_energy_at_25_C_kJ_per_mol": {"ωB97M-V": 38.7, "PBE0-D3(BJ)": 32.9, "r²SCAN-D4": 23.3, "LC-ωPBE-D3(BJ)": 39.6, "ωB97M-V in C-PCM": 25.3}, "energy_without_thermal_terms_by_ωB97M-V_kJ_per_mol": -22.2, "centre": "Ge2", "centre's_charge": 1.74, "centre's_neighbours": [{"atoms": "Ge2–O5", "group": "OH, which leaves", "length_ang": 1.789, "bond_order": 0.76, "charge": -0.87, "hydrogen_bonds_accepted": 0}, {"atoms": "Ge2–O1", "group": "OH", "length_ang": 1.842, "bond_order": 0.62, "charge": -0.78, "hydrogen_bonds_accepted": 1, "angle_from_the_leaving_atom": 116}, {"atoms": "Ge2–O3", "group": "OH", "length_ang": 1.805, "bond_order": 0.7, "charge": -0.84, "hydrogen_bonds_accepted": 1, "angle_from_the_leaving_atom": 124}, {"atoms": "Ge2–O4", "group": "OH", "length_ang": 1.831, "bond_order": 0.67, "charge": -0.92, "hydrogen_bonds_accepted": 0, "angle_from_the_leaving_atom": 96}, {"atoms": "Ge2–O10", "group": "O(P)", "length_ang": 2.058, "bond_order": 0.38, "charge": -0.98, "hydrogen_bonds_accepted": 0, "angle_from_the_leaving_atom": 85}], "other_changing_bonds": [{"atoms": "O1–H18", "length_ang": 1.238, "bond_order": 0.39}, {"atoms": "O6–H18", "length_ang": 1.18, "bond_order": 0.44}]}, {"point": "intermediate 1", "what": "an adduct", "molecules": "GeH₇PO₈ + 3 H₂O", "free_energy_at_25_C_kJ_per_mol": {"ωB97M-V": 28.5, "PBE0-D3(BJ)": 28.7, "r²SCAN-D4": 20.3, "LC-ωPBE-D3(BJ)": 34.1, "ωB97M-V in C-PCM": 25.8}, "energy_without_thermal_terms_by_ωB97M-V_kJ_per_mol": -50.7, "note": "It's the same molecule as intermediate 2, but for its conformer and any protons away from the centre, with a like group named as the one that leaves. So no saddle need be crossed between them.", "centre": "Ge2", "centre's_charge": 1.76, "centre's_neighbours": [{"atoms": "Ge2–O5", "group": "OH, which leaves", "length_ang": 1.828, "bond_order": 0.66, "charge": -0.85, "hydrogen_bonds_accepted": 1}, {"atoms": "Ge2–O1", "group": "OH", "length_ang": 1.78, "bond_order": 0.78, "charge": -0.86, "hydrogen_bonds_accepted": 0, "angle_from_the_leaving_atom": 96}, {"atoms": "Ge2–O3", "group": "OH₂", "length_ang": 2.141, "bond_order": 0.33, "charge": -0.7, "hydrogen_bonds_accepted": 0, "angle_from_the_leaving_atom": 174}, {"atoms": "Ge2–O4", "group": "OH", "length_ang": 1.792, "bond_order": 0.74, "charge": -0.84, "hydrogen_bonds_accepted": 1, "angle_from_the_leaving_atom": 95}, {"atoms": "Ge2–O6", "group": "O(P)", "length_ang": 1.809, "bond_order": 0.62, "charge": -0.95, "hydrogen_bonds_accepted": 0, "angle_from_the_leaving_atom": 92}]}, {"point": "intermediate 2", "what": "an adduct", "molecules": "GeH₇PO₈ + 3 H₂O", "free_energy_at_25_C_kJ_per_mol": {"ωB97M-V": 26.4, "PBE0-D3(BJ)": 25.9, "r²SCAN-D4": 17.3, "LC-ωPBE-D3(BJ)": 31.6, "ωB97M-V in C-PCM": 21.1}, "energy_without_thermal_terms_by_ωB97M-V_kJ_per_mol": -51.7, "note": "It's the same molecule as intermediate 1, but for its conformer and any protons away from the centre, with a like group named as the one that leaves. So no saddle need be crossed between them.", "centre": "Ge2", "centre's_charge": 1.76, "centre's_neighbours": [{"atoms": "Ge2–O5", "group": "OH₂, which leaves", "length_ang": 2.123, "bond_order": 0.33, "charge": -0.7, "hydrogen_bonds_accepted": 0}, {"atoms": "Ge2–O1", "group": "OH", "length_ang": 1.78, "bond_order": 0.78, "charge": -0.86, "hydrogen_bonds_accepted": 0, "angle_from_the_leaving_atom": 86}, {"atoms": "Ge2–O3", "group": "OH", "length_ang": 1.83, "bond_order": 0.66, "charge": -0.85, "hydrogen_bonds_accepted": 1, "angle_from_the_leaving_atom": 176}, {"atoms": "Ge2–O4", "group": "OH", "length_ang": 1.799, "bond_order": 0.73, "charge": -0.84, "hydrogen_bonds_accepted": 1, "angle_from_the_leaving_atom": 83}, {"atoms": "Ge2–O6", "group": "O(P)", "length_ang": 1.809, "bond_order": 0.63, "charge": -0.95, "hydrogen_bonds_accepted": 0, "angle_from_the_leaving_atom": 82}]}, {"point": "saddle 2", "what": "Between the two ends of its descents, Ge2–O5 breaks.", "unstable_mode_per_cm": "61i", "that_mode_mostly_changes": ["Ge2–O5"], "free_energy_at_25_C_kJ_per_mol": {"ωB97M-V": 27.6, "PBE0-D3(BJ)": 27.1, "r²SCAN-D4": 22.0, "LC-ωPBE-D3(BJ)": 33.1, "ωB97M-V in C-PCM": 18.6}, "energy_without_thermal_terms_by_ωB97M-V_kJ_per_mol": -43.4, "centre": "Ge2", "centre's_charge": 1.79, "centre's_neighbours": [{"atoms": "Ge2–O5", "group": "OH₂, which leaves", "length_ang": 2.669, "bond_order": 0.11, "charge": -0.77, "hydrogen_bonds_accepted": 0}, {"atoms": "Ge2–O1", "group": "OH", "length_ang": 1.762, "bond_order": 0.81, "charge": -0.85, "hydrogen_bonds_accepted": 0, "angle_from_the_leaving_atom": 74}, {"atoms": "Ge2–O3", "group": "OH", "length_ang": 1.788, "bond_order": 0.73, "charge": -0.84, "hydrogen_bonds_accepted": 1, "angle_from_the_leaving_atom": 177}, {"atoms": "Ge2–O4", "group": "OH", "length_ang": 1.78, "bond_order": 0.76, "charge": -0.83, "hydrogen_bonds_accepted": 1, "angle_from_the_leaving_atom": 76}, {"atoms": "Ge2–O6", "group": "O(P)", "length_ang": 1.787, "bond_order": 0.67, "charge": -0.94, "hydrogen_bonds_accepted": 0, "angle_from_the_leaving_atom": 78}]}, {"point": "the products' complex", "molecules": "GeH₅PO₇ + 4 H₂O", "free_energy_at_25_C_kJ_per_mol": {"ωB97M-V": 12.7, "PBE0-D3(BJ)": 7.3, "r²SCAN-D4": 7.6, "LC-ωPBE-D3(BJ)": 15.1, "ωB97M-V in C-PCM": 7.5}, "energy_without_thermal_terms_by_ωB97M-V_kJ_per_mol": -57.4, "centre": "Ge2", "centre's_charge": 1.8, "centre's_neighbours": [{"atoms": "Ge2–O5", "group": "OH₂, which leaves", "length_ang": 3.696, "bond_order": 0, "charge": -0.78, "hydrogen_bonds_accepted": 1}, {"atoms": "Ge2–O1", "group": "OH", "length_ang": 1.753, "bond_order": 0.84, "charge": -0.89, "hydrogen_bonds_accepted": 0}, {"atoms": "Ge2–O3", "group": "OH", "length_ang": 1.764, "bond_order": 0.8, "charge": -0.88, "hydrogen_bonds_accepted": 0}, {"atoms": "Ge2–O4", "group": "OH", "length_ang": 1.761, "bond_order": 0.81, "charge": -0.89, "hydrogen_bonds_accepted": 0}, {"atoms": "Ge2–O10", "group": "O(P)", "length_ang": 1.808, "bond_order": 0.63, "charge": -0.95, "hydrogen_bonds_accepted": 0}]}], "barrier": {"at_25_C_kJ_per_mol": {"ωB97M-V": 38.7, "PBE0-D3(BJ)": 32.9, "r²SCAN-D4": 23.3, "LC-ωPBE-D3(BJ)": 39.6, "ωB97M-V in C-PCM": 25.3}, "range_over_the_methods_kJ_per_mol": 16.3, "that_range_as_percent_of_ωB97M-V's_barrier": 42, "by_ωB97M-V_it_runs": "from the separate reactants to saddle 1", "its_parts_by_ωB97M-V_kJ_per_mol": {"energy_in_a_vacuum": -118.0, "the_continuum": 95.8, "zero_point_energy": 1.2, "thermal_enthalpy": -4.5, "minus_T_times_entropy": 64.1}, "the_same_rise_by_the_structures'_B3LYP-D4_kJ_per_mol": 34.4}, "rates": [{"celsius": 25, "barrier_by_ωB97M-V_kJ_per_mol": 38.7, "log10_of_the_rate_per_second_with_1_mol_per_L_of_etchant": {"ωB97M-V": 6.0, "PBE0-D3(BJ)": 7.0, "r²SCAN-D4": 8.7, "LC-ωPBE-D3(BJ)": 5.8, "ωB97M-V in C-PCM": 8.4}, "log10_of_the_dilute_rate_constant_from_the_separate_reactants_by_ωB97M-V_L_per_mol_s": 6.0}, {"celsius": 80, "barrier_by_ωB97M-V_kJ_per_mol": 50.6, "log10_of_the_rate_per_second_with_1_mol_per_L_of_etchant": {"ωB97M-V": 5.4, "PBE0-D3(BJ)": 6.2, "r²SCAN-D4": 7.7, "LC-ωPBE-D3(BJ)": 5.2, "ωB97M-V in C-PCM": 7.4}}, {"celsius": 160, "barrier_by_ωB97M-V_kJ_per_mol": 67.9, "log10_of_the_rate_per_second_with_1_mol_per_L_of_etchant": {"ωB97M-V": 4.8, "PBE0-D3(BJ)": 5.5, "r²SCAN-D4": 6.6, "LC-ωPBE-D3(BJ)": 4.6, "ωB97M-V in C-PCM": 6.4}}], "another_path": {"mechanism": "associative: the centre takes a new group, and the bond breaks afterwards", "points": ["the reactants' complex", {"point": "saddle 3", "what": "Between the two ends of its descents, Ge2–O9 forms.", "unstable_mode_per_cm": "91i", "that_mode_mostly_changes": ["Ge2–O9"], "free_energy_at_25_C_kJ_per_mol": {"ωB97M-V": 44.4, "PBE0-D3(BJ)": 40.9, "r²SCAN-D4": 33.9, "LC-ωPBE-D3(BJ)": 47.7, "ωB97M-V in C-PCM": 44.0}, "energy_without_thermal_terms_by_ωB97M-V_kJ_per_mol": -31.9, "centre": "Ge2", "centre's_charge": 1.76, "centre's_neighbours": [{"atoms": "Ge2–O5", "group": "OH, which leaves", "length_ang": 1.797, "bond_order": 0.72, "charge": -0.83, "hydrogen_bonds_accepted": 1}, {"atoms": "Ge2–O1", "group": "OH", "length_ang": 1.77, "bond_order": 0.79, "charge": -0.85, "hydrogen_bonds_accepted": 0, "angle_from_the_leaving_atom": 116}, {"atoms": "Ge2–O3", "group": "OH", "length_ang": 1.797, "bond_order": 0.74, "charge": -0.89, "hydrogen_bonds_accepted": 0, "angle_from_the_leaving_atom": 104}, {"atoms": "Ge2–O4", "group": "OH", "length_ang": 1.804, "bond_order": 0.69, "charge": -0.81, "hydrogen_bonds_accepted": 2, "angle_from_the_leaving_atom": 114}, {"atoms": "Ge2–O9", "group": "O(P)", "length_ang": 2.447, "bond_order": 0.18, "charge": -1.0, "hydrogen_bonds_accepted": 1, "angle_from_the_leaving_atom": 79}]}, {"point": "intermediate 3", "what": "an adduct", "molecules": "GeH₇PO₈ + 3 H₂O", "free_energy_at_25_C_kJ_per_mol": {"ωB97M-V": 22.0, "PBE0-D3(BJ)": 18.2, "r²SCAN-D4": 9.7, "LC-ωPBE-D3(BJ)": 24.0, "ωB97M-V in C-PCM": 5.4}, "energy_without_thermal_terms_by_ωB97M-V_kJ_per_mol": -44.0, "centre": "Ge2", "centre's_charge": 1.74, "centre's_neighbours": [{"atoms": "Ge2–O5", "group": "OH, which leaves", "length_ang": 1.819, "bond_order": 0.67, "charge": -0.83, "hydrogen_bonds_accepted": 1}, {"atoms": "Ge2–O1", "group": "OH", "length_ang": 1.845, "bond_order": 0.66, "charge": -0.92, "hydrogen_bonds_accepted": 0, "angle_from_the_leaving_atom": 97}, {"atoms": "Ge2–O3", "group": "OH", "length_ang": 1.806, "bond_order": 0.7, "charge": -0.84, "hydrogen_bonds_accepted": 1, "angle_from_the_leaving_atom": 116}, {"atoms": "Ge2–O4", "group": "OH", "length_ang": 1.806, "bond_order": 0.7, "charge": -0.83, "hydrogen_bonds_accepted": 1, "angle_from_the_leaving_atom": 121}, {"atoms": "Ge2–O9", "group": "O(P)", "length_ang": 2.006, "bond_order": 0.41, "charge": -0.96, "hydrogen_bonds_accepted": 0, "angle_from_the_leaving_atom": 86}]}, {"point": "saddle 4", "what": "Between the two ends of its descents, H25 moves from O13 to O5.", "unstable_mode_per_cm": "505i", "that_mode_mostly_changes": ["O5–H25", "O13–H25"], "free_energy_at_25_C_kJ_per_mol": {"ωB97M-V": 33.0, "PBE0-D3(BJ)": 30.9, "r²SCAN-D4": 20.9, "LC-ωPBE-D3(BJ)": 36.0, "ωB97M-V in C-PCM": 29.0}, "energy_without_thermal_terms_by_ωB97M-V_kJ_per_mol": -36.7, "centre": "Ge2", "centre's_charge": 1.74, "centre's_neighbours": [{"atoms": "Ge2–O5", "group": "OH, which leaves", "length_ang": 1.926, "bond_order": 0.51, "charge": -0.76, "hydrogen_bonds_accepted": 1}, {"atoms": "Ge2–O1", "group": "OH", "length_ang": 1.792, "bond_order": 0.73, "charge": -0.85, "hydrogen_bonds_accepted": 1, "angle_from_the_leaving_atom": 93}, {"atoms": "Ge2–O3", "group": "OH", "length_ang": 1.808, "bond_order": 0.71, "charge": -0.84, "hydrogen_bonds_accepted": 1, "angle_from_the_leaving_atom": 92}, {"atoms": "Ge2–O4", "group": "OH", "length_ang": 1.798, "bond_order": 0.72, "charge": -0.84, "hydrogen_bonds_accepted": 1, "angle_from_the_leaving_atom": 91}, {"atoms": "Ge2–O10", "group": "O(P)", "length_ang": 1.952, "bond_order": 0.47, "charge": -0.98, "hydrogen_bonds_accepted": 0, "angle_from_the_leaving_atom": 179}], "other_changing_bonds": [{"atoms": "O5–H25", "length_ang": 1.222, "bond_order": 0.41}, {"atoms": "O13–H25", "length_ang": 1.193, "bond_order": 0.43}]}, "intermediate 2", "saddle 2", "the products' complex"], "barrier_at_25_C_kJ_per_mol": {"ωB97M-V": 44.4, "PBE0-D3(BJ)": 40.9, "r²SCAN-D4": 33.9, "LC-ωPBE-D3(BJ)": 47.7, "ωB97M-V in C-PCM": 44.0}}, "net_reaction": {"about": "That bond's reaction with the neutral reagent, between separate molecules in the continuum with no explicit water, each at 1 mol/L but for water, which is pure. Against eight measured equilibria, ωB97M-V's net reactions are 28 kJ/mol (109%) too favourable for the four in which HF replaces a borate's OH, and 6 (47%) off on average for the rest.", "smiles": "O=P(O)(O)O + [OH][Ge]([OH])([OH])[OH] >> O + O=P(O)(O)[O][Ge]([OH])([OH])[OH]", "free_energy_at_25_C_kJ_per_mol": {"ωB97M-V": 6.2, "PBE0-D3(BJ)": 5.7, "r²SCAN-D4": 7.5, "LC-ωPBE-D3(BJ)": 5.2, "CCSD(T)": 6.2, "ωB97M-V in C-PCM": 7.5}, "energy_without_thermal_terms_by_ωB97M-V_kJ_per_mol": -13.4}, "other_saddles_or_held_points": {"about": "These are the structures' own B3LYP-D4 energies, with no thermal terms, above the reactants' complex. None is on the paths above.", "list": [{"between": ["intermediate 3", "intermediate 1"], "is_a_saddle": true, "energy_kJ_per_mol": 31.5, "changing_bonds_ang": ["O–H 1.21", "O–H 1.20"]}, {"between": ["the reactants' complex", "intermediate 2"], "is_a_saddle": true, "energy_kJ_per_mol": 43.7, "changing_bonds_ang": ["Ge–O 2.98", "O–H 1.55", "O–H 1.03"]}, {"between": ["the products' complex", "intermediate 3"], "is_a_saddle": true, "energy_kJ_per_mol": 58.4, "changing_bonds_ang": ["Ge–O 2.19", "O–H 1.59"]}]}, "starts_in_the_search": 10160, "series": ["Ge(OH)₃ bound to a bridge or a halogen, in which what changes is the group that leaves", "Ge(OH)₃–OH with each etchant"], "structures_ang": {"the separate cluster": ["O -1.188 -0.665 1.137", "Ge -0.001 0.001 0.000", "O -0.141 1.752 -0.248", "O -0.185 -0.582 -1.666", "O 1.512 -0.502 0.778", "H -2.104 -0.480 0.869", "H -0.057 2.251 0.581", "H -0.133 -1.550 -1.727", "H 2.297 -0.224 0.277"], "the reactants' complex": ["O 0.773 0.983 1.372", "Ge -0.797 1.811 1.125", "O -0.707 2.587 -0.464", "O -1.087 3.040 2.367", "O -2.155 0.702 1.327", "O 1.403 -1.643 -1.759", "P 1.382 -0.099 -1.928", "O 2.312 0.062 -3.197", "O 2.189 0.576 -0.762", "O 0.018 0.493 -2.085", "O 0.536 -1.508 2.402", "O -2.102 -0.813 -0.937", "O -0.203 -2.581 -0.060", "H 0.681 0.100 1.821", "H -0.434 1.918 -1.141", "H -0.356 3.675 2.449", "H -2.241 0.116 0.531", "H 0.756 -2.043 -1.037", "H 2.417 0.975 -3.517", "H 1.649 0.756 0.082", "H 1.356 -1.879 2.768", "H -0.126 -1.617 3.103", "H -2.866 -0.953 -1.517", "H -1.426 -0.330 -1.472", "H 0.045 -2.248 0.834", "H -1.017 -2.082 -0.306"], "saddle 1": ["O -1.009 -1.244 -0.103", "Ge -1.747 0.330 -0.712", "O -1.086 1.888 -0.084", "O -3.147 0.350 0.467", "O -2.749 0.196 -2.188", "O 1.154 -1.502 -1.123", "P 1.224 -0.221 -1.969", "O 2.326 0.755 -1.479", "O 1.748 -0.547 -3.423", "O -0.150 0.432 -2.006", "O -0.751 -1.276 2.493", "O 1.553 1.893 0.621", "O 1.727 -0.053 2.593", "H -0.973 -1.293 0.909", "H -1.670 2.226 0.615", "H -3.747 -0.399 0.329", "H -2.182 0.160 -2.975", "H 0.113 -1.483 -0.568", "H 2.062 1.252 -0.586", "H 1.229 -1.214 -3.907", "H 0.148 -0.884 2.606", "H -0.696 -2.165 2.876", "H 1.634 1.235 1.351", "H 0.583 1.948 0.430", "H 1.970 0.297 3.465", "H 2.435 -0.680 2.370"], "intermediate 1": ["O -0.901 -2.427 1.636", "Ge -0.007 -1.291 0.600", "O 0.315 -0.047 2.312", "O 1.781 -1.305 0.472", "O -0.302 -2.178 -0.971", "O -0.977 0.129 0.038", "P -0.809 1.585 -0.507", "O 0.709 1.972 -0.426", "O -1.226 1.518 -2.023", "O -1.643 2.560 0.237", "O -1.672 1.590 2.829", "O -0.018 -0.545 -3.082", "O 2.262 0.377 -1.734", "H -0.932 -2.150 2.565", "H 0.642 -0.472 3.122", "H 2.206 -0.845 1.213", "H 0.178 -3.020 -1.015", "H -1.742 2.049 1.957", "H 1.356 1.384 -0.962", "H -0.811 0.742 -2.527", "H -1.434 2.282 3.466", "H -0.454 0.557 2.575", "H -0.156 -1.250 -2.392", "H -0.273 -0.927 -3.936", "H 1.628 0.037 -2.402", "H 2.279 -0.324 -1.045"], "intermediate 2": ["O -0.621 -2.449 1.765", "Ge 0.161 -1.071 0.955", "O 0.383 -0.048 2.456", "O 1.880 -1.146 0.432", "O -0.171 -2.144 -0.846", "O -0.978 0.104 0.184", "P -0.921 1.526 -0.475", "O 0.580 1.998 -0.449", "O -1.525 1.510 -1.835", "O -1.674 2.509 0.475", "O -1.080 2.138 2.939", "O -0.262 -0.612 -3.007", "O 2.088 0.426 -1.858", "H -0.889 -3.137 1.136", "H 0.834 -0.519 3.173", "H 2.438 -0.695 1.088", "H 0.498 -2.830 -1.012", "H -1.465 2.400 1.477", "H 1.208 1.444 -1.036", "H -0.834 0.156 -2.760", "H -1.863 1.900 3.459", "H -0.550 1.299 2.854", "H -0.215 -1.588 -1.684", "H -0.610 -0.972 -3.837", "H 1.417 0.036 -2.458", "H 2.170 -0.236 -1.134"], "saddle 2": ["O -0.857 -2.588 1.508", "Ge -0.019 -1.072 1.186", "O -0.055 -0.201 2.747", "O 1.686 -1.160 0.681", "O -0.086 -2.398 -1.129", "O -1.037 -0.008 0.174", "P -0.990 1.434 -0.467", "O 0.491 1.940 -0.359", "O -1.538 1.397 -1.848", "O -1.820 2.383 0.451", "O -1.183 2.267 2.928", "O -0.056 -0.514 -3.144", "O 2.096 0.371 -1.624", "H -0.930 -3.092 0.677", "H 0.389 -0.667 3.474", "H 2.257 -0.728 1.340", "H 0.740 -2.891 -1.241", "H -0.504 2.921 3.157", "H 1.171 1.380 -0.888", "H -0.681 0.191 -2.846", "H -1.567 2.380 1.448", "H -0.727 1.390 2.964", "H -0.109 -1.771 -1.891", "H -0.241 -0.676 -4.081", "H 1.481 0.016 -2.305", "H 2.087 -0.305 -0.911"], "the products' complex": ["O -2.506 1.862 1.081", "Ge -1.367 1.191 -0.070", "O -0.144 2.397 -0.472", "O -2.258 0.596 -1.467", "O -2.306 0.617 3.458", "O 1.552 0.522 1.746", "P 0.512 -0.658 1.688", "O -0.038 -0.930 3.036", "O 1.215 -1.924 1.078", "O -0.570 -0.280 0.617", "O -0.598 -1.092 -2.887", "O 1.723 -1.449 -1.458", "O 2.276 1.116 -0.710", "H -2.451 1.405 1.970", "H 0.735 1.992 -0.672", "H -1.688 0.017 -2.033", "H -3.056 0.021 3.604", "H 1.930 0.796 0.852", "H -1.521 0.025 3.374", "H 1.437 -1.829 0.095", "H -1.062 -1.932 -3.041", "H -0.398 -0.754 -3.776", "H 0.899 -1.383 -2.003", "H 2.326 -2.034 -1.943", "H 3.137 1.491 -0.948", "H 2.222 0.217 -1.120"], "saddle 3": ["O -0.974 2.457 0.348", "Ge 0.332 1.689 1.263", "O 1.323 3.105 1.756", "O 1.613 0.807 0.349", "O -0.135 0.914 2.816", "O 1.058 -1.839 0.544", "P -0.491 -1.673 0.906", "O -0.590 -1.703 2.495", "O -0.899 -0.266 0.458", "O -1.239 -2.834 0.345", "O -1.479 -2.656 -2.365", "O -1.132 -0.126 -2.089", "O 1.296 0.620 -2.404", "H -1.659 1.813 0.105", "H 0.804 3.775 2.231", "H 2.491 1.174 0.553", "H 0.372 1.294 3.553", "H 1.492 -0.951 0.468", "H -0.406 -0.792 2.853", "H -1.109 -0.131 -1.062", "H -1.389 -2.847 -1.394", "H -0.747 -3.128 -2.792", "H -0.182 0.170 -2.342", "H -1.242 -1.119 -2.333", "H 1.485 0.755 -1.445", "H 1.406 1.491 -2.815"], "intermediate 3": ["O -1.570 -0.820 2.899", "Ge -0.502 -0.520 1.425", "O -0.818 -2.080 0.570", "O 0.967 -0.326 2.457", "O -1.411 0.927 0.802", "O 1.421 0.565 -2.451", "P 1.189 0.959 -0.976", "O 0.088 2.079 -0.922", "O 0.751 -0.204 -0.109", "O 2.556 1.548 -0.540", "O -1.957 -1.854 -1.924", "O -0.533 -0.414 -3.676", "O 2.902 1.481 1.965", "H -2.497 -0.964 2.656", "H -1.392 -2.642 1.116", "H 0.725 -0.429 3.392", "H -2.034 1.274 1.460", "H 0.593 0.173 -2.969", "H -0.628 1.826 -0.251", "H -1.085 -0.928 -3.021", "H -1.543 -1.921 -1.029", "H -2.828 -1.459 -1.767", "H 2.739 1.548 0.486", "H -1.112 0.286 -4.016", "H 3.758 1.092 2.205", "H 2.218 0.804 2.218"], "saddle 4": ["O -0.983 -0.266 -0.050", "Ge 0.671 -0.386 0.629", "O 0.846 -0.609 2.415", "O 2.094 -0.461 -0.468", "O 0.854 1.526 0.777", "O -1.973 -2.639 0.635", "P -0.577 -3.211 1.149", "O -0.512 -2.913 2.714", "O -0.492 -4.666 0.898", "O 0.515 -2.327 0.500", "O 1.662 1.037 -2.770", "O -2.213 2.105 -0.864", "O 0.367 2.751 -1.244", "H -1.356 0.630 -0.208", "H 0.772 0.230 2.897", "H 2.307 -1.384 -0.682", "H 1.711 1.799 1.146", "H -1.872 -1.691 0.343", "H -0.075 -2.036 2.884", "H 1.851 0.424 -2.020", "H 1.130 0.521 -3.395", "H 0.780 2.164 -1.949", "H -2.683 2.683 -0.241", "H -2.852 1.915 -1.570", "H 0.641 2.180 -0.233", "H -0.616 2.624 -1.293"]}, "run_times": ["search by a learned potential (OrbMol-v2) plus a model of solvation (26 atoms): 565 s on 32 vCPUs (AMD EPYC).", "convergence of saddles, with the descents to their ends, by B3LYP-D4 in C-PCM water, in PySCF, 7 runs (26 atoms): 636 to 3,267 s each on 8 vCPUs (AMD EPYC).", "relaxation of the lowest candidates by B3LYP-D4 in C-PCM water, in PySCF, 8 runs (14 to 26 atoms): 56 to 2,762 s each on 8 vCPUs (AMD EPYC, Intel Xeon).", "vibrations by B3LYP-D4 in C-PCM water, in PySCF, 10 runs (26 atoms): 514 to 847 s each on 32 vCPUs (AMD EPYC).", "def2-TZVPD single points in PySCF, in four functionals in SMD water, and in ωB97M-V also in C-PCM and a vacuum, 13 runs (26 atoms): 482 to 1,148 s each on 8 vCPUs (AMD EPYC, Intel Xeon).", "search by a learned potential (OrbMol-v2) plus a model of solvation, 3 runs (3 to 9 atoms): 10 to 198 s each on 4 vCPUs (AMD EPYC, Intel Xeon).", "relaxation of the lowest candidates by B3LYP-D4 in C-PCM water, in PySCF, 5 runs (3 to 17 atoms): 17 to 276 s each on 4 vCPUs (AMD EPYC, Intel Xeon).", "vibrations by B3LYP-D4 in C-PCM water, in PySCF, 3 runs (3 to 9 atoms): 7 to 126 s each on 4 vCPUs (AMD EPYC).", "search by a learned potential (OrbMol-v2) plus a model of solvation, 3 runs (14 to 17 atoms): 131 to 428 s each on 16 vCPUs (AMD EPYC, Intel Xeon).", "vibrations by B3LYP-D4 in C-PCM water, in PySCF, 3 runs (14 to 17 atoms): 212 to 235 s each on 16 vCPUs (AMD EPYC, Intel Xeon).", "def2-TZVPD single points in PySCF, in four functionals in SMD water, and in ωB97M-V also in C-PCM and a vacuum, 6 runs (3 to 17 atoms): 18 to 298 s each on 4 vCPUs (AMD EPYC, Intel Xeon)."]}